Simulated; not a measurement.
{"what": "Modifying a surface, as before an etch: added F, on bare Nb(110)", "coverage": "18 F atoms in the cell, which is 19.6 per nm², or 3/2 for each (1×1) cell of the unreconstructed face", "series": "The coverage changes, through 1, 3, 4, 6, 9, 12, 18 and 24 in the cell.", "method": "Plane-wave PAW DFT in our DFT code, with a smooth cutoff centred on 570 eV, a shifted 3×4 mesh, a dipole correction, and Gaussian smearing of 0.2 eV, extrapolated to zero. Slabs and gases were relaxed in r²SCAN+rVV10. RPBE and rev-vdW-DF2 are single points on the r²SCAN+rVV10 structures and lattice, and of those only rev-vdW-DF2 has dispersion. The cell keeps the untreated lattice, so a modified layer can be strained. Energies have no zero-point, thermal or spin–orbit terms, and none is a barrier. Each slab's energy had a search for lower electronic states, spin-polarised ones included. Each gas is the lowest of a few shapes, in each functional's own lowest spin, which needn't be the measured ground state.", "starting_surface": "Nb₆₀, over 92.1 Å². The slab was cut from the bulk crystal, with 5 atomic layers. The lowest 2 are held at the bulk's places.", "search": "Basin hopping with short anneals, on the learned potentials PET-MAD-XS and PET-MAD-S (1.6), which have no spin, tried 22,620 structures, with the added atoms on the surface, in its bonds and beneath it. From the lowest, 200 more were tried on another learned potential. The lowest structures at a neighbouring coverage (after a further search) and with other added elements were also tried here, first on a learned potential. The surface's own atoms could move, but none was added or lost. A structure didn't count if a molecule had come off, if two like added atoms had bonded, if one lay among the held atoms, or if it stood over 6 Å above the starting top. DFT calculated 20 of them and relaxed 11, with PET-MAD-S choosing the optimiser's steps. DFT ranked them without spin, apart from the few that had a search for lower states, and then tried 17 of the others again with spin. The lowest in this cell needn't be the real surface's form, nor one that it can reach.", "known_errors": "This kind's check against measurements passed for structures, and missed for energies and levels. In r²SCAN+rVV10, 25 bond lengths of adatoms on metals, Si and Ge were off by a mean 1.3% (0.03 Å), and the commonest site was right in all 30 layers, though for I on Ni(100) the lowest structure was a rebuilt one, and not the measured overlayer. It overbound H, O, Cl and I on metals by a mean 12% of the bond to the free atom (0.41 eV in 14 cases, against a mark of 8%), and by 28% in the four with a halogen. On those 14, rev-vdW-DF2 erred by 12% and RPBE by 5%. They take the lowest calculated coverage, which can be below the measured one. In r²SCAN+rVV10, eight changes of a work function, ionisation energy or electron affinity were off by a mean 38% (0.51 eV, against a mark of 25%), and 11 of 12 measured signs were right. The largest error was 87% (2.6 eV), for O on diamond, where the search found a rebuilt layer that the real surface needn't have. Against nine measured enthalpies of reactions among main-group gases, the bare electronic energies were off by a mean 2% (0.16 eV) in r²SCAN+rVV10, 8% in RPBE, 5% in rev-vdW-DF2 and 2% in HSE06. Against four of tungsten's fluorides, which also lack spin–orbit coupling, r²SCAN+rVV10 overbound by a mean 7% (0.9 eV). Removal energies haven't been checked against measurements, and aren't etch rates. They can jump by several eV between coverages, with how well the hole heals. Of about 1,600 whose remaining atoms another calculation also reached, a fifth were over 10% lower with the rest in its lowest known form. RPBE's removal energies can be far below the others'. In one test each on Si, TiN and HfO₂, relaxing the slabs in RPBE at its own volume raised them by 1, 5 and 19% (up to 0.65 eV), which closed under a fifth of that difference. A second search, twice as hard and from another seed, ended over 0.05 eV a cell above or below the first in 3 of 78 plain overlayers, and in 33 of 76 rebuilt layers. Those 33 differed by a median 3% of the mean reaction energy (0.04 eV), and four by over 10%. On the same structures and one k-point, VASP differed from our DFT code by a mean 0.7% in both 173 reaction energies (0.01 eV) and 100 removal energies (0.03 eV). Lower structures can still have been missed. A rebuilt layer's shift of levels depends on the structure that its search ended in, which all the methods share. In 76 such layers a second search moved it by a mean 22% (0.24 eV) in r²SCAN+rVV10, and by up to 2 eV, with a change of sign. It moved 78 plain overlayers' shifts by a mean 4%, and seven of those by 0.05 to 0.5 eV.", "lowest_structure_in_r²SCAN+rVV10": "Back bonds broken in the cell: 6. Added atoms that lie beneath a neighbour: 1. Atoms other than H, N, O, S and halogens that lie over 1.2 Å from the starting places that they best match: 1 Nb (up to 4.3 Å; 1 lifted by over 1.5 Å, and at most 3.9). A lifted Nb is in a nearly free NbF₅ molecule, as its one bond to the rest is 2.31 Å long, against 1.83 for its shortest.", "reaction_energies_eV (negative is downhill)": [{"reaction": "1/2 F₂(g) → F(surface)", "mean_from_the_starting_surface": {"r²SCAN+rVV10": -4.66, "RPBE": -4.0, "rev-vdW-DF2": -4.33}, "methods_on_its_sign": "they agree", "mean_from_12_to_18_in_the_cell": {"r²SCAN+rVV10": -3.7, "RPBE": -3.28, "rev-vdW-DF2": -3.49}}, {"reaction": "F(g) → F(surface)", "mean_from_the_starting_surface": {"r²SCAN+rVV10": -5.52, "RPBE": -4.97, "rev-vdW-DF2": -5.51}, "methods_on_its_sign": "they agree"}, {"reaction": "HF(g) → F(surface) + 1/2 H₂(g)", "mean_from_the_starting_surface": {"r²SCAN+rVV10": -1.85, "RPBE": -1.3, "rev-vdW-DF2": -1.62}, "methods_on_its_sign": "they agree"}], "taking_off_an_atom": {"about": "The energy to take one atom of the surface into the gas, alone or with ligands from within 5 Å. PET-MAD-S ranked up to 12 unlike atoms that have enough within that reach, mostly with only their own and the nearest others, and DFT relaxed what the easiest of those left behind. That had no further search, so each value is an upper bound on its reaction's energy in this cell. A lone atom was taken from a modified site. Bonds and moves are net changes, since a like atom can drop into the hole. Only these products were tried.", "from_this_surface": [{"leaves_as": "NbF₅(g)", "its_unpaired_electrons_in_r²SCAN+rVV10": 0, "energy_eV": {"r²SCAN+rVV10": 0.79, "RPBE": -0.31, "rev-vdW-DF2": 0.52}, "methods_on_the_sign": "they disagree, though the two with dispersion agree", "bonds_cut": {"Nb–F": 1}, "its_ligands": "It had 5 of its 5 ligands already.", "atoms_tried": 11, "largest_move_of_the_rest_Å": 0.13}, {"leaves_as": "NbF₃(g)", "its_unpaired_electrons_in_r²SCAN+rVV10": 2, "energy_eV": {"r²SCAN+rVV10": 3.79, "RPBE": 3.96, "rev-vdW-DF2": 4.05}, "methods_on_the_sign": "they agree", "bonds_cut": {"Nb–F": 3}, "net_bonds_gained_by_the_rest": {"Nb–F": 4}, "its_ligands": "It had 3 of its 3 ligands already.", "atoms_tried": 11, "largest_move_of_the_rest_Å": 4.33}], "from_the_starting_surface": [{"leaves_as": "Nb(g)", "its_unpaired_electrons_in_r²SCAN+rVV10": 5, "energy_eV": {"r²SCAN+rVV10": 8.08, "RPBE": 7.62, "rev-vdW-DF2": 8.63}, "methods_on_the_sign": "they agree", "bonds_cut": {"Nb–Nb": 6}, "atoms_tried": 2, "largest_move_of_the_rest_Å": 0.13}]}, "the_modified_layer": {"about": "All in r²SCAN+rVV10, as means over each group. For the surface's own atoms, two numbers are the values before and after the modification. Bonds are judged by distance. A back bond joins two of the starting surface's atoms, other than H and terminal groups, and counts as broken once it's 25% longer or another atom has gone into it. ICOHP (more negative for a stronger covalent bond, and not a bond energy) and the bond order ICOBI come from our DFT code's own, still provisional projection, and compare only between bonds of the same elements. Bader's charges are left out where their basins are in doubt. Löwdin's depend on the projection, and show only trends.", "added_atoms": [{"atoms": "10 F, bonded to 3 Nb", "height_over_those_Å": 1.24, "Bader_charge_e": -0.74, "Löwdin_charge_e": -0.45, "F–Nb": {"length_Å": 2.212, "range_Å": [2.13, 2.33], "ICOHP_eV": -2.25, "ICOBI": 0.24}}, {"atoms": "5 F, bonded to 1 Nb", "height_over_those_Å": 0.08, "Bader_charge_e": -0.63, "Löwdin_charge_e": -0.41, "F–Nb": {"length_Å": 1.864, "ICOHP_eV": -6.45, "ICOBI": 0.84}}, {"atoms": "2 F, bonded to 2 Nb", "height_over_those_Å": 1.33, "Bader_charge_e": -0.71, "Löwdin_charge_e": -0.45, "F–Nb": {"length_Å": 2.088, "ICOHP_eV": -3.26, "ICOBI": 0.36}}, {"atoms": "1 F, bonded to 3 Nb, with at least one of those over 0.6 Å above it", "height_over_those_Å": 0.25, "Bader_charge_e": -0.77, "Löwdin_charge_e": -0.5, "F–Nb": {"length_Å": 2.227, "range_Å": [2.17, 2.31], "ICOHP_eV": -2.21, "ICOBI": 0.22}}], "lowest_and_highest_added_atom_over_the_starting_top_Å": [-0.45, 5.73], "mean_distance_to_the_nearest_like_added_atom_Å": {"F": 2.68}, "the_surface's_atoms": [{"atoms": "1 Nb, bonded to 1 F of the added atoms", "rise_Å": -0.04, "Bader_charge_e": [0.1, 0.1], "change_of_Löwdin_charge_e": 0.03, "back_bonds_an_atom": {"before": 8.0, "kept": 8.0}, "kept_back_bonds": {"to": "Nb", "length_Å": [2.835, 2.889], "ICOHP_eV": [-1.89, -1.73], "ICOBI": [0.473, 0.438]}}, {"atoms": "9 Nb, bonded to 3 F of the added atoms", "rise_Å": 0.07, "Bader_charge_e": [-0.1, 0.72], "change_of_Löwdin_charge_e": 0.6, "back_bonds_an_atom": {"before": 6.0, "kept": 5.8, "broken": 0.2}, "kept_back_bonds": {"to": "Nb", "length_Å": [2.826, 2.859], "ICOHP_eV": [-2.13, -1.79], "ICOBI": [0.602, 0.515]}}, {"atoms": "2 Nb, bonded to 4 F of the added atoms", "rise_Å": 0.12, "Bader_charge_e": [-0.1, 0.96], "change_of_Löwdin_charge_e": 0.77, "back_bonds_an_atom": {"before": 6.0, "kept": 5.0, "broken": 1.0}, "kept_back_bonds": {"to": "Nb", "length_Å": [2.821, 2.876], "ICOHP_eV": [-2.13, -1.74], "ICOBI": [0.604, 0.521]}}, {"atoms": "1 lifted Nb, bonded to 6 F of the added atoms", "rise_Å": 3.92, "Bader_charge_e": [-0.1, 3.1], "change_of_Löwdin_charge_e": 2.07, "back_bonds_an_atom": {"before": 6.0, "kept": 0.0, "broken": 6.0}}], "broken_back_bonds_in_the_cell": 6}, "levels_eV": {"work_function_before_and_after": {"r²SCAN+rVV10": [4.69, 5.82], "RPBE": [4.38, 5.52], "rev-vdW-DF2": [4.72, 5.89]}, "its_change": {"r²SCAN+rVV10": 1.13, "RPBE": 1.14, "rev-vdW-DF2": 1.17}}, "other_structures": {"others_that_r²SCAN+rVV10_relaxed_to_within_0.01_to_0.2_eV_a_cell": 4, "some_with_other_sites_or_bonds (which needn't be the next lowest)": [{"r²SCAN+rVV10_energy_above_this_one_eV_a_cell": 4.65, "added_atoms": "8 F bonded to 2 Nb; 8 F bonded to 3 Nb; 2 F bonded to 6 Nb, with at least one of those over 0.6 Å above it. Broken bonds of the surface's own: 0."}]}, "structure": {"about": "Relaxed in r²SCAN+rVV10, in Cartesian Å, and without its 36 deepest atoms.", "cell": [[10.925, 0.0, 0.0], [-3.973, 8.427, 0.0], [0.0, 0.0, 29.0]], "added": ["F 8.52 4.69 16.95", "F -0.52 5.55 14.98", "F -2.94 6.50 14.81", "F -1.45 3.13 14.77", "F 7.08 4.09 14.55", "F -1.97 4.97 12.84", "F 5.31 3.27 12.70", "F 2.62 1.97 12.69", "F 0.81 6.26 12.68", "F 0.25 3.41 12.66", "F -1.75 7.63 12.65", "F 3.20 4.82 12.65", "F -0.29 0.63 12.65", "F 5.19 0.59 12.64", "F 3.68 7.65 12.64", "F 6.20 6.12 12.59", "F 8.13 2.03 12.56", "F 6.98 4.52 10.77"], "others": ["Nb -2.22 4.79 15.13", "Nb -2.82 6.30 11.35", "Nb 4.88 4.78 11.33", "Nb -0.40 4.93 11.31", "Nb 5.49 7.69 11.30", "Nb 9.81 2.11 11.30", "Nb 1.97 3.48 11.29", "Nb 0.04 7.72 11.29", "Nb 1.49 0.68 11.29", "Nb 2.51 6.32 11.28", "Nb 4.40 2.04 11.27", "Nb 7.04 0.80 11.27", "Nb -1.97 4.20 9.03", "Nb 5.97 2.79 9.01", "Nb 0.00 0.02 8.99", "Nb 3.97 7.04 8.98", "Nb -1.49 7.02 8.98", "Nb 0.48 2.83 8.97", "Nb 3.48 4.22 8.97", "Nb 5.46 0.02 8.95", "Nb 8.46 1.38 8.95", "Nb 1.00 5.63 8.94", "Nb 6.41 5.73 8.94", "Nb 2.96 1.41 8.94"]}, "run_times": ["r²SCAN+rVV10 relaxation of the starting surface in our DFT code, with other functionals' single points (60 atoms): 4,044 s on 16 vCPUs (Intel Xeon).", "r²SCAN+rVV10 relaxations of a gas in our DFT code, with other functionals' single points, 7 runs (1 to 6 atoms): 29 to 1,851 s each on 8 vCPUs (AMD EPYC, AMD EPYC 9755).", "relaxations with the treatment undone, on the learned potential PET-MAD-S (1.6): 35 s on 32 vCPUs (Intel Xeon 6975P-C).", "r²SCAN+rVV10 relaxations of the surfaces that products leave behind, in our DFT code, with other functionals' single points, 2 runs (59 to 74 atoms): 915 to 3,845 s each on 32 vCPUs (AMD EPYC, Intel Xeon 6975P-C).", "basin hopping on the learned potentials PET-MAD-XS and PET-MAD-S (1.6), 3 runs (78 atoms): 1,794 to 2,697 s each on 16 vCPUs (AMD EPYC).", "random changes to structures, with no calculation: 6 s on 4 vCPUs (Intel Xeon).", "relaxations with a learned potential, and not DFT, 3 runs (78 atoms): 4 to 27 s each on one shared H100.", "r²SCAN+rVV10 relaxations of a coverage's candidates in our DFT code, with other functionals' single points, 2 runs (78 atoms): 7,984 to 12,240 s each on 32 vCPUs (Intel Xeon)."]}